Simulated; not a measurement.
{"step": "SiIN(CH3)2* → N(CH3)2* + SiI*", "face": "tetragonal MoSi₂(110)", "about": "Part of a network of reactions for the thermal atomic layer deposition of MoSi2 on itself. The slab was cut from the crystal at rev-vdW-DF2's lattice (a = 3.215, c = 7.867 Å), and is 6.8 Å thick, with its lowest 50% of atoms held and Mo and Si outermost. In rev-vdW-DF2 its surface energy is 8% above that of the lowest face that was tried, (112), at chemical potentials midway between those of the film's equilibria with its two neighbouring solids. In rev-vdW-DF2's tests of this slab with Cl, CO and an adatom, a finer k-mesh than the energies' moved an energy of adsorption by up to 0.005 eV (0.2%), a wider cell (where the site was the same) by 0.007 eV (0.3%), and more held layers by 0.04 eV (2.1%), where the percentages are of those energies' mean size. The film is taken to be this form of the crystal, though it may grow in another, or be amorphous.", "method": "Plane-wave PAW DFT in our DFT code. rev-vdW-DF2 made the structures and vibrations, from starts that learned potentials proposed, and r²SCAN+rVV10, optB88-vdW and RPBE are single points on those structures. optB88-vdW is close kin to rev-vdW-DF2, so their agreement shows little, and RPBE has no dispersion, so it binds large fragments too weakly. A star marks what is adsorbed. Each fragment is alone in its cell on a clean face, where a film that grows is crowded and rough. Energies are electronic, with no zero-point energy unless they say so. The slab is Mo28Si56, with its lowest 42 atoms held, in a cell of 1.25 nm² by 25 Å, with a dipole correction. Its k-mesh is 2×2 shifted for structures and 3×3 for energies, which are extrapolated from a Gaussian smearing of 0.2 eV. Each energy had a search for lower electronic states. rev-vdW-DF2's also tested for a magnet, and the other methods have spin only where it found one. Wavenumbers are with the slab held still, so by the reduced mass the stretch of a bond to one of its atoms is too low, by up to about half where that atom is much the lighter. Reactants and products are each at their lowest found, and apart, from runs that aren't among those timed here. Atoms count as bonded within 1.22 times the sum of their covalent radii plus 0.1 Å, and hollows of different stacking aren't told apart.", "search": "The learned potential PET-MAD began 18 scans and 40 guesses with the bonds half made, and refined the lowest, which it also tried at 24 other places. Another learned potential climbed from 32 copies of the lowest tops. DFT tried 3 of the lowest paths, and a lower one may exist. Moves between sites and conformers are taken to be faster than the step. One calculator jumped between all these structures, which is the likely cause of any warning on its trajectory's energy.", "known_errors": ["Against 15 barriers of small molecules on Ru, Rh, Ir and NiAl, derived from measurements (three are those of functionals that match molecular beams, one of them RPBE), the mean absolute error was 0.41 eV (46% of the mean size) in rev-vdW-DF2, 0.50 (55%) in r²SCAN+rVV10, 0.35 (39%) in optB88-vdW and 0.16 (18%) in RPBE. On average rev-vdW-DF2 put the 7 from the gas 0.56 eV (77%) too low, the 5 splittings on the surface 0.29 eV (31%) too low and the 3 recombinations 0.28 eV (22%) too high. In rev-vdW-DF2, 29 differences between them of over 0.2 eV (0.87 on average) were 58% off, and 86% had the right sign. So rev-vdW-DF2 missed our pass mark (0.2 eV and 25%, with differences under 50% off and 85% right in sign). RPBE met it. Trends between faces are barely tested. No measured case had a halogen, a precursor or a large ligand, or was on Mo or a silicide.", "A random 162 steps were searched again on PET-MAD alone, about three times as hard and from another seed. In rev-vdW-DF2 its top was over 0.1 eV lower (about 14% of a typical barrier) in 24, and that much higher in 11. Only 10 of the lower ones were converged saddles that lead to the products, and those were at most 0.5 eV lower.", "As a test of the program alone, VASP made r²SCAN+rVV10 single points on the same structures for 1099 steps of smaller fragments without spin. Its barriers differed from our DFT code's by a mean 0.004 eV (0.6% of their mean size), and by at most 0.03."], "outcome": "The top is a saddle that was converged on DFT's forces, with a negative curvature along its mode. DFT relaxations from its two sides gave the structures before and after it. Those could stop at 0.05 eV/Å, so either may be a shelf and no true minimum.", "top_above_the_reactants_eV": {"rev-vdW-DF2": 1.04, "r²SCAN+rVV10": 1.12, "optB88-vdW": 1.0, "RPBE": 0.95, "range": "0.17 eV, 17% of their mean size (0.12 eV without RPBE)"}, "reaction_energy_eV": {"rev-vdW-DF2": 0.32, "r²SCAN+rVV10": 0.33, "optB88-vdW": 0.34, "RPBE": 0.14, "range": "0.20 eV, 71% of their mean size (0.02 eV without RPBE)", "signs": "agree"}, "rates": {"about": "By transition-state theory, at kT/h over the highest in free energy of the top and the two sides, with no tunnelling, diffusion or count of equivalent paths. Where two fragments meet, a constant is per site, and is to be multiplied by both coverages. The adsorbate's atoms vibrate harmonically on a rigid slab, with imaginary modes and those under 50 cm⁻¹ raised to that, which understates the entropy of what is loosely bound.", "°C": [200, 300, 400], "forward": {"rev-vdW-DF2_zero_point_change_to_the_top_eV": -0.07, "rev-vdW-DF2_prefactor_over_the_top_at_300_°C_per_s": "2.8e+13", "log10_rate_constant_per_s": {"rev-vdW-DF2": [3.1, 5.0, 6.3], "r²SCAN+rVV10": [2.2, 4.2, 5.7], "optB88-vdW": [3.5, 5.3, 6.5], "RPBE": [4.0, 5.7, 6.9], "range": [1.8, 1.5, 1.2], "range_without_RPBE": [1.3, 1.1, 0.8]}}, "backward": {"rev-vdW-DF2_zero_point_change_to_the_top_eV": -0.02, "rev-vdW-DF2_prefactor_over_the_top_at_300_°C_per_s": "1.1e+12", "log10_rate_constant_per_s": {"rev-vdW-DF2": [4.6, 5.9, 6.8], "r²SCAN+rVV10": [3.8, 5.2, 6.3], "optB88-vdW": [5.2, 6.4, 7.2], "RPBE": [3.6, 5.1, 6.1], "range": [1.6, 1.3, 1.1], "range_without_RPBE": [1.4, 1.2, 0.9]}}}, "in_rev-vdW-DF2": {"apart": {"SiIN(CH3)2*": "N to 1 Mo; Si to 1 Mo and 2 Si; I to 1 Mo", "N(CH3)2*": "N to 1 Mo", "SiI*": "Si to 2 Mo and 2 Si; I to 1 Mo"}, "along_the_path": {"before": {"eV_against_the_top_on_the_structures_mesh": -0.53, "parting_N5–Si10_Å": 1.91, "bonded": "N to 1 Si; Si to 1 Mo and 2 Si; I to 1 Mo"}, "top": {"eV_against_the_top_on_the_structures_mesh": 0.0, "parting_N5–Si10_Å": 2.79, "bonded": "N to 1 Si; Si to 1 Mo and 2 Si; I to 1 Mo"}, "after": {"eV_against_the_top_on_the_structures_mesh": -0.59, "parting_N5–Si10_Å": 4.59, "bonded": "N to 1 Mo and 1 Si; Si to 2 Mo and 2 Si; I to 1 Mo"}}, "at_the_top": {"bonds_to_the_slab_Å": {"N5–Si(s)": [1.81], "Si10–Si(s)": [2.29, 2.56], "Si10–Mo(s)": [2.68], "I11–Mo(s)": [2.85]}, "own_bonds_Å": {"C1–N5": 1.46, "N5–C6": 1.45, "Si10–I11": 2.88}, "bader_charge_e": -0.9, "bader_charges_e": {"C1": 0.34, "N5": -1.36, "C6": 0.34, "Si10": 0.17, "I11": -0.36}, "work_function_eV": {"clean": 4.45, "with_it": 4.32}, "d_band_centre_of_the_bonded_atoms_when_clean_eV": -0.11, "largest_move_of_a_slab_atom_Å": 0.49, "wavenumbers_cm-1": "141i 27 38 65 91 105 129 160 193 249 270 279 301 331 500 910 1019 1056 1105 1152 1207 1347 1378 1400 1421 1424 1447 2678 2865 2870 2921 2927 2982", "structure_Å": "C1 0.00 0.00 3.22; H2 -0.62 0.80 2.79; H3 -0.48 -0.34 4.15; H4 0.99 0.43 3.48; N5 0.11 -1.10 2.28; C6 0.86 -2.22 2.80; H7 0.46 -2.54 3.78; H8 1.94 -2.02 2.91; H9 0.75 -3.13 2.14; Si10 -2.45 -2.16 1.88; I11 -3.51 -4.67 2.81; Si(s) 0.17 -0.87 0.48; Si(s) -1.44 -2.90 -0.04; Si(s) -4.18 -2.32 0.01; Mo(s) -2.50 -0.33 -0.07; Mo(s) -3.29 -4.82 -0.02"}}, "run_times": ["a search for a fragment's poses with the learned potential PET-MAD (95 atoms): 754 s on 16 vCPUs (AMD EPYC).", "a search for a step's saddles with the learned potential PET-MAD (95 atoms): 1,125 s on 16 vCPUs (Intel Xeon).", "rev-vdW-DF2 search for a saddle and its ends in our DFT code, with the learned potential PET-MAD choosing the steps, 2 runs (95 atoms): 386 to 961 s each on 16 vCPUs (AMD EPYC).", "rev-vdW-DF2 relaxation of a slab in our DFT code (84 atoms): 23 s on 16 vCPUs (AMD EPYC).", "rev-vdW-DF2 single point on a slab in our DFT code, with a search for lower electronic states, 3 runs (84 to 95 atoms): 23 to 313 s each on 16 vCPUs (AMD EPYC).", "r²SCAN+rVV10 single point on a slab in our DFT code, with a search for lower electronic states, 2 runs (84 to 95 atoms): 89 to 148 s each on 16 vCPUs (AMD EPYC).", "optB88-vdW single point on a slab in our DFT code, with a search for lower electronic states, 2 runs (84 to 95 atoms): 34 to 78 s each on 16 vCPUs (AMD EPYC).", "RPBE single point on a slab in our DFT code, with a search for lower electronic states, 2 runs (84 to 95 atoms): 37 to 47 s each on 16 vCPUs (AMD EPYC).", "searches for saddles and their ends with a learned potential, and not DFT (95 atoms): 42 s on one shared H100.", "rev-vdW-DF2 force constants of an adsorbate by finite differences in our DFT code, 2 runs (95 atoms): 548 to 619 s each on 16 vCPUs (AMD EPYC)."]}